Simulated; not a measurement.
{"formula": "AgHg2GaS4", "space_group": "I-42m", "property": "Seebeck coefficient against doping and temperature", "of": {"carriers": "electrons"}, "method": {"name": "Boltzmann equation at a constant relaxation time, on HSE06's bands with spin–orbit coupling, as our own script fitted them to its levels and r²SCAN's", "program": "The DFT code and BoltzTraP2 26.3.1", "known_error": "In our tests on 16 doped crystals with gaps under 1 eV in r²SCAN, it missed 66 measured coefficients by 20 μV/K in the median, and nine in ten by under 70."}, "notes": ["BoltzTraP2 interpolated the bands from 235 k-points that symmetry leaves distinct, and misses further points near the edges by about 1 meV.", "Each mass is that of one parabolic band with as many electrons and the same conductivity or Seebeck coefficient.", "The values without an axis are for grains of all orientations side by side.", "While one sign of carrier conducts, the coefficient depends on how the relaxation time changes with energy, and not on its length. The second set of values has scattering in proportion to the density of states, which in doped crystals missed measurements by more, nearly always falling short, and sometimes had the wrong sign.", "The highest power factor is sought among the dopings of 10¹⁷ to 10²¹ per cm³ that give the coefficient the carriers' own sign, and leave the Fermi level within 0.5 eV of the gap.", "Doping only moves the Fermi level in the static crystal's bands, which is crude at 10²¹ per cm³. Phonon drag and polarons are left out, and whether the crystal can be so doped or so heated isn't calculated.", "The remaining notes are on the crystal's structure and ground state.", "r²SCAN puts Cu's and Ag's filled d levels too high, so such a compound's gap is typically 0.6 to 1.1 eV too narrow, and can close."], "caution": "Some of these results are doubtful; see the notes after them.", "structure": {"cell": {"a": 5.841, "c": 11.124}, "sites": [["Ag", "2a", 0, 0, 0], ["Hg", "4d", 0, 0.5, 0.25], ["Ga", "2b", 0, 0, 0.5], ["S", "8i", 0.2304, 0.2304, 0.3856]], "relaxed_in": "r²SCAN", "starting_structure": "a calculated one, made by putting other elements into a structure from the Materials Project or the Crystallography Open Database and relaxing it with the learned potential PET-OMat"}, "values": {"net_doping_per_cm3": [1e+18, 1e+19, 1e+20, 1e+21], "seebeck_coefficient_microvolt_per_K": {"300 K": [-235, -83, -24, null], "600 K": [-326, -149, -47, null], "900 K": [-383, -198, -71, null]}, "seebeck_coefficient_with_scattering_by_density_of_states_microvolt_per_K": {"300 K": [-185, -47, -5, null], "600 K": [-268, -97, -12, null], "900 K": [-320, -137, -22, null]}, "seebeck_coefficient_by_axis_microvolt_per_K": {"a": {"300 K": [-235, -83, -24, null], "600 K": [-326, -149, -47, null], "900 K": [-383, -198, -70, null]}, "c": {"300 K": [-236, -83, -24, null], "600 K": [-326, -149, -48, null], "900 K": [-384, -198, -71, null]}}, "conductivity_over_relaxation_time_1e18_per_ohm_m_s": {"300 K": [0.2, 1.8, 13, null], "600 K": [0.19, 1.7, 12, null], "900 K": [0.17, 1.6, 12, null]}, "conductivity_over_relaxation_time_by_axis_1e18_per_ohm_m_s": {"a": {"300 K": [0.2, 1.8, 13, null], "600 K": [0.19, 1.7, 12, null], "900 K": [0.17, 1.6, 12, null]}, "c": {"300 K": [0.2, 1.8, 13, null], "600 K": [0.18, 1.7, 12, null], "900 K": [0.17, 1.6, 12, null]}}, "undoped_seebeck_coefficient_microvolt_per_K": {"900 K": -509}, "undoped_seebeck_coefficient_with_scattering_by_density_of_states_microvolt_per_K": {"900 K": -627}, "undoped_seebeck_coefficient_by_axis_microvolt_per_K": {"a": {"900 K": -508}, "c": {"900 K": -511}}, "undoped_conductivity_over_relaxation_time_1e18_per_ohm_m_s": {"900 K": 0.0052}, "undoped_conductivity_over_relaxation_time_by_axis_1e18_per_ohm_m_s": {"a": {"900 K": 0.0052}, "c": {"900 K": 0.0052}}, "undoped_carriers_of_each_sign_per_cm3": {"900 K": 2.7e+16}, "fermi_level_above_the_conduction_band_bottom_eV": {"300 K": [0.0, 0.12, 0.45, null], "600 K": [-0.06, 0.09, 0.44, null], "900 K": [-0.15, 0.06, 0.43, null]}, "conductivity_mass_in_electron_masses": {"300 K": [0.14, 0.15, 0.23, null], "600 K": [0.15, 0.16, 0.23, null], "900 K": [0.17, 0.17, 0.23, null]}, "seebeck_mass_in_electron_masses": {"300 K": [0.13, 0.14, 0.17, null], "600 K": [0.13, 0.14, 0.17, null], "900 K": [0.14, 0.15, 0.17, null]}, "highest_power_factor_over_relaxation_time_1e10_W_per_m_K2_s": {"300 K": 1.4, "600 K": 3.9, "900 K": 7.0}, "doping_at_that_power_factor_per_cm3": {"300 K": 4e+18, "600 K": 1e+19, "900 K": 3e+19}, "seebeck_coefficient_at_that_power_factor_microvolt_per_K": {"300 K": -137, "600 K": -134, "900 K": -134}, "gap_of_these_bands_eV": 1.2}, "ground_state": {"method": "r²SCAN", "program": "dft", "energy_above_hull_meV_per_atom": 18, "magnetic_order": "none"}, "notes_on_the_results": {"notes": ["The bands are r²SCAN's, corrected by a fit to HSE06's own levels at 53 k-points. Near the edges the fit misses a point that is left out of it by about 4 meV, on average.", "The bands have a gap of 1.20 eV, against a gap of 0.51 eV in r²SCAN with spin–orbit coupling.", "Within 0.3 eV of their bottom, the conduction bands have minima at Γ (one valley).", "The undoped values hang on the gap, and the coefficient above all on the assumption that electrons and holes have the same relaxation time. At 900 K they hold only for a perfect crystal, since a real one's defects can outnumber so few carriers. At 300 and 600 K the gap is too wide for the sums to give them.", "A null Seebeck coefficient at one doping is where the Fermi level would lie over 0.5 eV beyond the gap, which wasn't calculated."]}, "run_times": {"this_property": ["r²SCAN+SOC single point with band energies, 5 runs (8 atoms, 5×5×5 k-mesh): from 12 s (bands at 19 k-points) to 32 s (bands at 100 k-points) on 16 vCPUs (AMD EPYC), summing to 1.7 min.", "r²SCAN+SOC single point with band energies (8 atoms, 5×5×5 k-mesh, bands at 5 k-points): 31 s on 4 vCPUs (AMD EPYC).", "Gaussian-process model of a hybrid's correction to the bands, 3 runs: 1 to 2 s each on 4 vCPUs (AMD EPYC), summing to 5 s.", "HSE06+SOC single point with band energies, 2 runs (8 atoms, 16 k-points, light settings): 3.1 min (bands at 20 k-points) and 3.3 min (bands at 28 k-points) on 16 vCPUs (AMD EPYC).", "BoltzTraP2, band interpolation and Boltzmann transport (8 atoms, 10 bands, 235 irreducible k-points): 9 s on 4 vCPUs (AMD EPYC).", "BoltzTraP2, band interpolation and search for valleys (8 atoms, 10 bands, 235 irreducible k-points): 8 s on 4 vCPUs (AMD EPYC).", "Together these used 2.2 vCPU-hours."]}}